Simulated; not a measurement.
{"formula": "In3GaSb4", "space_group": "P-43m", "property": "effective masses", "method": {"name": "r²SCAN+rVV10 without spin–orbit coupling or phonons, as the bare bands' conductivity masses, averaged over each edge's carriers at 300 K", "program": "The DFT code and BoltzTraP2 26.3.1"}, "notes": ["The distance to the next band is the least at one k-point, among the states within 0.1 eV of the edge.", "A density-of-states mass gives the effective density of states at 300 K, and can lie under the conductivity mass where a band isn't parabolic.", "Spin–orbit coupling on its heavy atoms can change the masses markedly.", "Spin–orbit coupling splits a degenerate valence top, and in our tests on nine cubic crystals made the holes' density-of-states mass 1.8 times lighter.", "The remaining notes are on the crystal's structure and ground state.", "With spin–orbit coupling a gap in r²SCAN+rVV10 is usually too narrow, so it needn't be nearer the real one than the gap without."], "caution": "Some of these results are doubtful; see the notes after them.", "values": {"electron_mass_mₑ": 0.018, "electron_density_of_states_mass_mₑ": 0.013, "effective_density_of_conduction_states_at_300_K_per_cm3": 3.8e+16, "conduction_bottom_at": "Γ", "distance_to_the_next_conduction_band_eV": 1.14, "hole_mass_mₑ": 0.34, "hole_density_of_states_mass_mₑ": 1.1, "effective_density_of_valence_states_at_300_K_per_cm3": 2.9e+19, "valence_top_at": "Γ", "distance_to_the_next_valence_band_eV": 0.0}, "structure": {"cell": {"a": 6.418}, "sites": [["In", "3c", 0, 0.5, 0.5], ["Ga", "1a", 0, 0, 0], ["Sb", "4e", 0.2409, 0.2409, 0.2409]], "relaxed_in": "r²SCAN+rVV10", "starting_structure": "an ordered model of a disordered alloy, made by putting other elements into a structure from the Materials Project or the Crystallography Open Database and relaxing it with the learned potential PET-OMat"}, "ground_state": {"method": "r²SCAN+rVV10", "program": "dft", "energy_above_hull_meV_per_atom": 12, "magnetic_order": "none"}, "notes_on_the_results": {"notes": ["Three bands meet at the valence top.", "Spin–orbit coupling may invert these bands, which would make these masses false.", "The remaining notes are on the crystal's structure and ground state.", "Another structure of this formula, one from Alexandria in space group I-42m, lies 7 meV per atom below the crystal.", "In r²SCAN+rVV10, a gap as narrow as this crystal's is often half the real one, or less."], "on_the_method": {"known_error": "Spin–orbit coupling takes much of this crystal's gap, so these masses can be far off, which our tests don't cover."}}, "run_times": {"this_property": ["r²SCAN+rVV10 single point with band energies (8 atoms, 5×5×5 k-mesh, bands at 19 k-points): 11 s on 4 vCPUs (AMD EPYC).", "r²SCAN+rVV10 single point with band energies, 5 runs (8 atoms, 5×5×5 k-mesh): from 9 s (bands at 84 k-points) to 15 s (bands at 320 k-points) on 16 vCPUs (AMD EPYC), summing to 64 s.", "BoltzTraP2, band interpolation and Boltzmann transport (8 atoms, 4 bands, 451 irreducible k-points): 13 s on 4 vCPUs (AMD EPYC).", "Together these used 19 vCPU-minutes."]}}